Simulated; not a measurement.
{"formula": "ThCu2P2", "space_group": "P-3m1", "property": "elastic stiffness", "method": {"name": "r²SCAN, from the stresses under strains of about 1% with the atoms relaxed, at 0 K", "program": "dft", "known_error": "In our tests of r²SCAN on semiconductors and insulators without moments, the bulk modulus was typically 6% from the measured one (167 crystals), and the shear modulus 4%, mostly too high (57)."}, "notes": ["The constants are the independent ones, in Voigt's notation, with x along a and y in the plane of a and b.", "The first three moduli are a polycrystal's, as Hill's means of Reuss's and Voigt's bounds, and they give the sound speeds and the Debye temperature. The hydrostatic bulk modulus is a single crystal's, in the limit of zero pressure. The minimum conductivity is Cahill's estimate of what vibrations alone would carry in the same solid fully disordered, at high temperature, and isn't the crystal's.", "An elastically stable crystal can still have unstable vibrations.", "The values leave out spin–orbit coupling.", "The remaining notes are on the crystal's structure and ground state.", "A real form can lie above another if it is made at high pressure or temperature. DFT can also misrank two forms, as r²SCAN puts rutile above anatase, and hcp Co above bcc."], "caution": "Some of these results are doubtful; see the notes after them.", "values": {"bulk_modulus_GPa": 117, "shear_modulus_GPa": 43.0, "young_modulus_GPa": 115, "poisson_ratio": 0.34, "elastically_stable": true, "elastic_constants_GPa": {"C11": 211, "C12": 57.3, "C13": 72.9, "C33": 227, "C44": 20.1, "C14": 11.9}, "density_g_per_cm3": 7.74, "hydrostatic_bulk_modulus_GPa": 117, "bulk_modulus_bounds_GPa": [117, 117], "shear_modulus_bounds_GPa": [32.9, 53.2], "universal_anisotropy_index": 3.1, "bulk_over_shear_modulus": 2.72, "young_moduli_along_x_y_z_GPa": [172, 172, 188], "linear_compressibilities_along_x_y_z_per_TPa": [3.06, 3.06, 2.44], "longitudinal_sound_speed_km_per_s": 4.75, "transverse_sound_speed_km_per_s": 2.36, "mean_sound_speed_km_per_s": 2.65, "debye_temperature_K": 300, "minimum_lattice_thermal_conductivity_W_per_m_K": 0.76}, "structure": {"cell": {"a": 4.008, "c": 6.491}, "sites": [["Th", "1a", 0, 0, 0], ["Cu", "2d", "1/3", "2/3", 0.3642], ["P", "2d", "1/3", "2/3", 0.7312]], "relaxed_in": "r²SCAN", "starting_structure": "a measured one from the Crystallography Open Database"}, "ground_state": {"method": "r²SCAN", "program": "dft", "energy_above_hull_meV_per_atom": 27, "magnetic_order": "none"}, "notes_on_the_results": {"notes": ["The crystal is so anisotropic that its polycrystal's shear modulus, and what follows from that, is only a rough guide.", "The remaining notes are on the crystal's structure and ground state.", "The crystal lies 27 meV per atom above another structure of this formula, one from Alexandria in space group Pnma.", "In r²SCAN, a gap as narrow as this crystal's is often half the real one, or less."]}, "run_times": {"this_property": ["r²SCAN relaxation in a fixed cell for the elastic constants, 2 runs (5 atoms, 3,179 k-points): 30 s (2 steps) and 6.0 min (4 steps) on 4 vCPUs.", "r²SCAN relaxation in a fixed cell for the elastic constants (5 atoms, 3,179 k-points, 4 steps): 41 s on one H100 GPU.", "r²SCAN relaxation in a fixed cell for the elastic constants, 2 runs (5 atoms, 3,179 k-points): 40 s (4 steps) and 57 s (6 steps) on 16 vCPUs (AMD EPYC).", "r²SCAN single point for the elastic constants (5 atoms, 3,179 k-points): 17 s on 4 vCPUs (Intel Xeon 6975P-C).", "Together these used 53 vCPU-minutes and 41 s of an H100."]}}